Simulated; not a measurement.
{"formula": "Mg2MnWO6", "space_group": "R3", "property": "band gap", "method": {"name": "HSE06, without phonons or spin–orbit coupling, but for the values that name the coupling", "program": "dft", "known_error": "In our tests on 44 magnetic insulators of 3d metals, HSE06 missed the measured gap, mostly an edge of absorption, by 0.7 eV on average, and was usually too wide."}, "notes": ["Whether the gap is direct is judged in the zone of the magnetic cell, which is twice as large as the crystal's primitive cell and folds its bands.", "Excitations within a partly filled d shell can absorb light far below this gap.", "That is with the moments along c, and is only an estimate, since a magnet's band edges may be other states in the two methods.", "The remaining notes are on the crystal's structure and ground state.", "r²SCAN+U can choose the wrong magnetic order, or give one to a crystal that really has none."], "values": {"band_gap_eV": 3.24, "gap_type": "indirect", "least_direct_gap_eV": 3.29, "band_gap_with_spin_orbit_eV": 3.13, "sizes_of_the_largest_moments_within_atomic_spheres_μB": {"Mn": 4.11}}, "structure": {"cell": {"a": 5.182, "c": 14.025}, "sites": [["Mg", "3a", 0, 0, 0], ["Mg", "3a", 0, 0, 0.4999], ["Mn", "3a", 0, 0, 0.2167], ["W", "3a", 0, 0, 0.7035], ["O", "9b", 0.0035, 0.6424, 0.4338], ["O", "9b", 0.0077, 0.291, 0.6093]], "relaxed_in": "r²SCAN+U (U = 1.7 eV on Mn and 3 eV on W)", "starting_structure": "a calculated one from the Materials Project"}, "ground_state": {"method": "r²SCAN+U", "program": "dft", "energy_above_hull_meV_per_atom": 17, "band_gap_eV": 2.43, "band_gap_with_spin_orbit_eV": 2.32, "magnetic_order": "antiferromagnetic"}, "notes_on_the_results": {"notes": ["The gap with spin–orbit coupling is HSE06's, less the 0.11 eV that the coupling takes from the gap in r²SCAN+U on this structure."]}, "run_times": {"this_property": ["HSE06 single point with band energies (20 atoms, 32 k-points, bands at 5 k-points, spin-polarised): 45 s on 16 vCPUs (AMD EPYC)."]}}